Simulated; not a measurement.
{"series": "On fluorides and fluorinated surfaces, a metal atom takes 4 OiPr in exchange for the surface's halide", "what_changes": "the surface", "about": "These values are gathered from the members' own records, and the series may have further members that aren't given here. A pair of members is compared in the methods that have both. The methods disagree on it if two put it in opposite orders, each by more than any stated margin, and it's otherwise too close to tell if one is within that margin. Signs are counted likewise. A percentage is null where the mean size is within the margin. Agreement between methods doesn't show that they're right.", "quantities": [{"quantity": "the energy to take up the last ligand from its acid, in eV", "methods_and_checks": ["A model of a step in thermal atomic layer etching. Materials and reagents are varied systematically, so this pair needn't be a known or workable etch. Each value is the energy of its equation's right side less the left, so a large positive one is a very unfavourable step. What isn't in square brackets is a gas. Each gas is the one written molecule, though some would condense or form dimers, as those of Al and Ga do strongly. Plane-wave PAW DFT, with no zero-point terms. Learned potentials proposed the structures, r²SCAN+rVV10 converged them, and any other method is a single point on those. RPBE has no dispersion term, so can put a state that dispersion binds, as it does a large adsorbed molecule, far too high. This sort missed our check against the temperatures at which chlorosilanes and TiCl₄ begin to etch fluoride powders, which tests only an order. Over 17 cases, the energy of an atom's whole removal from one flat face in r²SCAN+rVV10 put 28 of 38 like pairs (74%) in the measured order, where the mark was 75% and chance gives 50%. Those cases rest on seven slabs, and no other ligand or sort of surface was tested. With two or more ligands on the atom, one search alone can miss a far lower form. "], "members": [{"member": "HfF₄(100)", "note": "[Hf with 3 OiPr] + iPrOH → [Hf with 4 OiPr] + HF. With 4 OiPr, the Hf atom has moved 2.8 Å from its site, and is already partly removed. OiPr is isopropoxide. By a learned potential, the surface with 3 OiPr on its Hf atom and 3 F fewer is metastable by about 0.8 eV.", "r²SCAN+rVV10": 0.33, "HSE06-D3(BJ)": 0.1, "rev-vdW-DF2": 0.02, "RPBE": -0.27, "ωB97M-V": 0.3}, {"member": "fluorinated monoclinic HfO₂(-111), with 18.3 F per nm²", "note": "[Hf with 3 OiPr] + iPrOH → [Hf with 4 OiPr] + HF. It starts from a rebuilt surface, 1.19 eV below the prepared one in r²SCAN+rVV10, in which the Hf atom has already come out onto the surface, 6.3 Å from its site, and has 6 F as neighbours. An O and an F have also traded sites 8 Å from that atom, which gives 0.2 eV of that gain. With 3 OiPr, 1 of the surface's own O has changed site. That state's energy includes this, on which the methods can differ much. With 3 OiPr, the Hf atom has moved 6.5 Å from its place in the rebuilt surface. With 4 OiPr, 1 of the surface's own O has changed site. That state's energy includes this, on which the methods can differ much. With 4 OiPr, the Hf atom has moved 6.5 Å from its place in the rebuilt surface. OiPr is isopropoxide. The whole face can rebuild to a lower form. Its own record lists a doubt.", "r²SCAN+rVV10": 0.37, "HSE06-D3(BJ)": 0.28, "rev-vdW-DF2": 0.39, "ωB97M-V": 0.22}, {"member": "fluorinated monoclinic ZrO₂(-111), with 18.0 F per nm²", "note": "[Zr with 3 OiPr] + iPrOH → [Zr with 4 OiPr] + HF. It starts from a rebuilt surface, 0.85 eV below the prepared one in r²SCAN+rVV10, in which the Zr atom has already come out onto the surface, 6.4 Å from its site, and has 6 F as neighbours. An O and an F have also traded sites 8 Å from that atom, which gives 0.2 eV of that gain. With 3 OiPr, 1 of the surface's own O has changed site. That state's energy includes this, on which the methods can differ much. With 3 OiPr, the Zr atom has moved 6.6 Å from its place in the rebuilt surface. With 4 OiPr, 1 of the surface's own O has changed site. That state's energy includes this, on which the methods can differ much. With 4 OiPr, the Zr atom has moved 6.6 Å from its place in the rebuilt surface. OiPr is isopropoxide. The whole face can rebuild to a lower form. Its own record lists a doubt.", "r²SCAN+rVV10": 0.36, "HSE06-D3(BJ)": 0.26, "rev-vdW-DF2": 0.38, "ωB97M-V": 0.22}, {"member": "fluorinated rutile SnO₂(110), with 9.3 F per nm²", "note": "[Sn with 3 OiPr] + iPrOH → [Sn with 4 OiPr] + HF. With 3 OiPr, 2 of the surface's own O have changed site. That state's energy includes this, on which the methods can differ much. With 3 OiPr, the Sn atom has moved 2.6 Å from its site, and is already partly removed. With 4 OiPr, 1 of the surface's own O has changed site. That state's energy includes this, on which the methods can differ much. With 4 OiPr, the Sn atom has moved 2.6 Å from its site, and is already partly removed. OiPr is isopropoxide. By a learned potential, the surface with 4 OiPr on its Sn atom and 4 F fewer is metastable by about 3.9 eV. Its own record lists a doubt.", "r²SCAN+rVV10": 1.18, "HSE06-D3(BJ)": 1.23, "rev-vdW-DF2": 1.1, "RPBE": 2.31}, {"member": "β-ZrF₄(100)", "note": "[Zr with 3 OiPr] + iPrOH → [Zr with 4 OiPr] + HF. With 3 OiPr, a ligand is mainly bonded to a neighbouring Zr atom. With 4 OiPr, the Zr atom has moved 2.8 Å from its site, and is already partly removed. OiPr is isopropoxide. By a learned potential, the surface with 3 OiPr on its Zr atom and 3 F fewer is metastable by about 0.6 eV.", "r²SCAN+rVV10": 0.37, "HSE06-D3(BJ)": 0.18, "rev-vdW-DF2": 0.08, "RPBE": -0.2, "ωB97M-V": 0.36}, {"member": "β-ZrF₄(100) with one added ZrF₄ unit", "note": "[Zr with 3 OiPr] + iPrOH → [Zr with 4 OiPr] + HF. It starts from a rebuilt surface, 0.06 eV below the prepared one in r²SCAN+rVV10, in which the Zr atom has 6 F as neighbours. HSE06-D3(BJ), rev-vdW-DF2 and above all RPBE put the prepared surface below the rebuilt one, which shifts their values wherever only one side is rebuilt. With 3 OiPr, the Zr atom has moved 2.9 Å from its place in the rebuilt surface. With 4 OiPr, the Zr atom has moved 2.9 Å from its place in the rebuilt surface. OiPr is isopropoxide. By a learned potential, the surface with 4 OiPr on its Zr atom and 4 F fewer is metastable by about 0.2 eV.", "r²SCAN+rVV10": 0.3, "HSE06-D3(BJ)": 0.22, "rev-vdW-DF2": 0.28, "ωB97M-V": 0.22}]}, {"quantity": "the energy for the atom to leave with its ligands, in eV", "methods_and_checks": ["A model of a step in thermal atomic layer etching. Materials and reagents are varied systematically, so this pair needn't be a known or workable etch. Each value is the energy of its equation's right side less the left, so a large positive one is a very unfavourable step. What isn't in square brackets is a gas. Each gas is the one written molecule, though some would condense or form dimers, as those of Al and Ga do strongly. Plane-wave PAW DFT, with no zero-point terms. Learned potentials proposed the structures, r²SCAN+rVV10 converged them, and any other method is a single point on those. RPBE has no dispersion term, so can put a state that dispersion binds, as it does a large adsorbed molecule, far too high. This sort missed our check against the temperatures at which chlorosilanes and TiCl₄ begin to etch fluoride powders, which tests only an order. Over 17 cases, the energy of an atom's whole removal from one flat face in r²SCAN+rVV10 put 28 of 38 like pairs (74%) in the measured order, where the mark was 75% and chance gives 50%. Those cases rest on seven slabs, and no other ligand or sort of surface was tested. With two or more ligands on the atom, one search alone can miss a far lower form. "], "members": [{"member": "HfF₄(100)", "note": "[Hf with 4 OiPr] → [vacancy] + Hf(OiPr)₄. With 4 OiPr, the Hf atom has moved 2.8 Å from its site, and is already partly removed. By a learned potential, the surface with 4 OiPr on its Hf atom and 4 F fewer is metastable by about 0.2 eV.", "r²SCAN+rVV10": 4.43, "HSE06-D3(BJ)": 4.07, "rev-vdW-DF2": 3.61, "RPBE": 0.53, "ωB97M-V": 4.54}, {"member": "fluorinated monoclinic HfO₂(-111), with 18.3 F per nm²", "note": "[Hf with 4 OiPr] → [vacancy] + Hf(OiPr)₄. It starts from a rebuilt surface, 1.19 eV below the prepared one in r²SCAN+rVV10, in which the Hf atom has already come out onto the surface, 6.3 Å from its site, and has 6 F as neighbours. An O and an F have also traded sites 8 Å from that atom, which gives 0.2 eV of that gain. With 4 OiPr, 1 of the surface's own O has changed site. That state's energy includes this, on which the methods can differ much. With 4 OiPr, the Hf atom has moved 6.5 Å from its place in the rebuilt surface. The whole face can rebuild to a lower form. Its own record lists a doubt.", "r²SCAN+rVV10": 4.49, "HSE06-D3(BJ)": 4.17, "rev-vdW-DF2": 3.39, "ωB97M-V": 4.82}, {"member": "fluorinated monoclinic ZrO₂(-111), with 18.0 F per nm²", "note": "[Zr with 4 OiPr] → [vacancy] + Zr(OiPr)₄. It starts from a rebuilt surface, 0.85 eV below the prepared one in r²SCAN+rVV10, in which the Zr atom has already come out onto the surface, 6.4 Å from its site, and has 6 F as neighbours. An O and an F have also traded sites 8 Å from that atom, which gives 0.2 eV of that gain. With 4 OiPr, 1 of the surface's own O has changed site. That state's energy includes this, on which the methods can differ much. With 4 OiPr, the Zr atom has moved 6.6 Å from its place in the rebuilt surface. The whole face can rebuild to a lower form. Its own record lists a doubt.", "r²SCAN+rVV10": 4.34, "HSE06-D3(BJ)": 4.15, "rev-vdW-DF2": 3.38, "ωB97M-V": 4.66}, {"member": "fluorinated rutile SnO₂(110), with 9.3 F per nm²", "note": "[Sn with 4 OiPr] → [vacancy] + Sn(OiPr)₄. With 4 OiPr, 1 of the surface's own O has changed site. That state's energy includes this, on which the methods can differ much. With 4 OiPr, the Sn atom has moved 2.6 Å from its site, and is already partly removed. By a learned potential, the surface with 4 OiPr on its Sn atom and 4 F fewer is metastable by about 3.9 eV. Its own record lists a doubt.", "r²SCAN+rVV10": 3.35, "HSE06-D3(BJ)": 3.26, "rev-vdW-DF2": 2.6, "RPBE": -0.88, "ωB97M-V": 3.49}, {"member": "β-ZrF₄(100)", "note": "[Zr with 4 OiPr] → [vacancy] + Zr(OiPr)₄. With 4 OiPr, the Zr atom has moved 2.8 Å from its site, and is already partly removed. By a learned potential, the surface with 4 OiPr on its Zr atom and 4 F fewer is metastable by about 0.4 eV.", "r²SCAN+rVV10": 4.26, "HSE06-D3(BJ)": 3.93, "rev-vdW-DF2": 3.49, "RPBE": 0.37, "ωB97M-V": 4.31}, {"member": "β-ZrF₄(100) with one added ZrF₄ unit", "note": "[Zr with 4 OiPr] → [vacancy] + Zr(OiPr)₄. It starts from a rebuilt surface, 0.06 eV below the prepared one in r²SCAN+rVV10, in which the Zr atom has 6 F as neighbours. HSE06-D3(BJ), rev-vdW-DF2 and above all RPBE put the prepared surface below the rebuilt one, which shifts their values wherever only one side is rebuilt. With 4 OiPr, the Zr atom has moved 2.9 Å from its place in the rebuilt surface. By a learned potential, the surface with 4 OiPr on its Zr atom and 4 F fewer is metastable by about 0.2 eV.", "r²SCAN+rVV10": 3.55, "HSE06-D3(BJ)": 3.07, "rev-vdW-DF2": 2.72, "ωB97M-V": 3.58}]}, {"quantity": "the energy of the whole removal from this site, in eV", "methods_and_checks": ["A model of a step in thermal atomic layer etching. Materials and reagents are varied systematically, so this pair needn't be a known or workable etch. Each value is the energy of its equation's right side less the left, so a large positive one is a very unfavourable step. What isn't in square brackets is a gas. Each gas is the one written molecule, though some would condense or form dimers, as those of Al and Ga do strongly. Plane-wave PAW DFT, with no zero-point terms. Learned potentials proposed the structures, r²SCAN+rVV10 converged them, and any other method is a single point on those. RPBE has no dispersion term, so can put a state that dispersion binds, as it does a large adsorbed molecule, far too high. This sort missed our check against the temperatures at which chlorosilanes and TiCl₄ begin to etch fluoride powders, which tests only an order. Over 17 cases, the energy of an atom's whole removal from one flat face in r²SCAN+rVV10 put 28 of 38 like pairs (74%) in the measured order, where the mark was 75% and chance gives 50%. Those cases rest on seven slabs, and no other ligand or sort of surface was tested. With two or more ligands on the atom, one search alone can miss a far lower form. "], "members": [{"member": "HfF₄(100)", "note": "[surface] + 4 iPrOH → [vacancy] + Hf(OiPr)₄ + 4 HF.", "r²SCAN+rVV10": 5.42, "HSE06-D3(BJ)": 4.77, "rev-vdW-DF2": 4.36, "RPBE": 3.02, "ωB97M-V": 5.32}, {"member": "fluorinated monoclinic HfO₂(-111), with 18.3 F per nm²", "note": "[surface] + 4 iPrOH → [vacancy] + Hf(OiPr)₄ + 4 HF. It starts from a rebuilt surface, 1.19 eV below the prepared one in r²SCAN+rVV10, in which the Hf atom has already come out onto the surface, 6.3 Å from its site, and has 6 F as neighbours. An O and an F have also traded sites 8 Å from that atom, which gives 0.2 eV of that gain. The whole face can rebuild to a lower form. Its own record lists a doubt.", "r²SCAN+rVV10": 4.55, "HSE06-D3(BJ)": 4.13, "rev-vdW-DF2": 3.86, "RPBE": 3.24, "ωB97M-V": 4.5}, {"member": "fluorinated monoclinic ZrO₂(-111), with 18.0 F per nm²", "note": "[surface] + 4 iPrOH → [vacancy] + Zr(OiPr)₄ + 4 HF. It starts from a rebuilt surface, 0.85 eV below the prepared one in r²SCAN+rVV10, in which the Zr atom has already come out onto the surface, 6.4 Å from its site, and has 6 F as neighbours. An O and an F have also traded sites 8 Å from that atom, which gives 0.2 eV of that gain. The whole face can rebuild to a lower form. Its own record lists a doubt.", "r²SCAN+rVV10": 4.5, "HSE06-D3(BJ)": 4.03, "rev-vdW-DF2": 3.81, "RPBE": 3.11, "ωB97M-V": 4.41}, {"member": "fluorinated rutile SnO₂(110), with 9.3 F per nm²", "note": "[surface] + 4 iPrOH → [vacancy] + Sn(OiPr)₄ + 4 HF. Its own record lists a doubt.", "r²SCAN+rVV10": 6.95, "HSE06-D3(BJ)": 6.61, "rev-vdW-DF2": 5.57, "RPBE": 4.26, "ωB97M-V": 6.89}, {"member": "β-ZrF₄(100)", "note": "[surface] + 4 iPrOH → [vacancy] + Zr(OiPr)₄ + 4 HF.", "r²SCAN+rVV10": 5.29, "HSE06-D3(BJ)": 4.67, "rev-vdW-DF2": 4.28, "RPBE": 2.87, "ωB97M-V": 5.2}, {"member": "β-ZrF₄(100) with one added ZrF₄ unit", "note": "[surface] + 4 iPrOH → [vacancy] + Zr(OiPr)₄ + 4 HF. It starts from a rebuilt surface, 0.06 eV below the prepared one in r²SCAN+rVV10, in which the Zr atom has 6 F as neighbours. HSE06-D3(BJ), rev-vdW-DF2 and above all RPBE put the prepared surface below the rebuilt one, which shifts their values wherever only one side is rebuilt.", "r²SCAN+rVV10": 3.94, "HSE06-D3(BJ)": 3.1, "rev-vdW-DF2": 2.92, "ωB97M-V": 3.83}]}, {"quantity": "the energy of the whole removal from the bulk crystal, in eV", "methods_and_checks": ["A model of a step in thermal atomic layer etching. Materials and reagents are varied systematically, so this pair needn't be a known or workable etch. Each value is the energy of its equation's right side less the left, so a large positive one is a very unfavourable step. What isn't in square brackets is a gas. Each gas is the one written molecule, though some would condense or form dimers, as those of Al and Ga do strongly. Plane-wave PAW DFT, with no zero-point terms. Learned potentials proposed the structures, r²SCAN+rVV10 converged them, and any other method is a single point on those. RPBE has no dispersion term, so can put a state that dispersion binds, as it does a large adsorbed molecule, far too high. This sort missed our check against the temperatures at which chlorosilanes and TiCl₄ begin to etch fluoride powders, which tests only an order. Over 17 cases, the energy of an atom's whole removal from one flat face in r²SCAN+rVV10 put 28 of 38 like pairs (74%) in the measured order, where the mark was 75% and chance gives 50%. Those cases rest on seven slabs, and no other ligand or sort of surface was tested. With two or more ligands on the atom, one search alone can miss a far lower form. "], "members": [{"member": "HfF₄(100)", "note": "[Hf's share of the crystal] + 4 iPrOH → Hf(OiPr)₄ + 4 HF. It doesn't depend on the face.", "r²SCAN+rVV10": 4.5, "HSE06-D3(BJ)": 3.92, "rev-vdW-DF2": 3.65, "RPBE": 2.7, "ωB97M-V": 4.41}, {"member": "β-ZrF₄(100)", "note": "[Zr's share of the crystal] + 4 iPrOH → Zr(OiPr)₄ + 4 HF. It doesn't depend on the face.", "r²SCAN+rVV10": 4.43, "HSE06-D3(BJ)": 3.85, "rev-vdW-DF2": 3.6, "RPBE": 2.59, "ωB97M-V": 4.33}, {"member": "β-ZrF₄(100) with one added ZrF₄ unit", "note": "[Zr's share of the crystal] + 4 iPrOH → Zr(OiPr)₄ + 4 HF. It doesn't depend on the face.", "r²SCAN+rVV10": 4.43, "HSE06-D3(BJ)": 3.85, "rev-vdW-DF2": 3.6, "RPBE": 2.59, "ωB97M-V": 4.33}], "agreement": {"margin": 0.03, "all methods but RPBE": {"on_each_member's_sign": {"agree": 3, "disagree": 0}, "on_each_pair's_order": {"agree": 2, "disagree": 0, "too_close_to_tell": 1}}, "all methods": {"on_each_member's_sign": {"agree": 3, "disagree": 0}, "on_each_pair's_order": {"agree": 2, "disagree": 0, "too_close_to_tell": 1}}, "HSE06-D3(BJ) against r²SCAN+rVV10": {"on_each_member's_sign": {"agree": 3, "disagree": 0}, "on_each_pair's_order": {"agree": 2, "disagree": 0, "too_close_to_tell": 1}, "mean_difference": -0.58, "mean_absolute_difference_as_percent_of_the_mean_size": 13.0, "mean_absolute_difference_in_changes_between_members_as_percent_of_their_mean_size": 0.0}, "rev-vdW-DF2 against r²SCAN+rVV10": {"on_each_member's_sign": {"agree": 3, "disagree": 0}, "on_each_pair's_order": {"agree": 2, "disagree": 0, "too_close_to_tell": 1}, "mean_difference": -0.837, "mean_absolute_difference_as_percent_of_the_mean_size": 18.8, "mean_absolute_difference_in_changes_between_members_as_percent_of_their_mean_size": 28.6}, "ωB97M-V against r²SCAN+rVV10": {"on_each_member's_sign": {"agree": 3, "disagree": 0}, "on_each_pair's_order": {"agree": 2, "disagree": 0, "too_close_to_tell": 1}, "mean_difference": -0.0967, "mean_absolute_difference_as_percent_of_the_mean_size": 2.2, "mean_absolute_difference_in_changes_between_members_as_percent_of_their_mean_size": 14.3}, "RPBE against r²SCAN+rVV10": {"on_each_member's_sign": {"agree": 3, "disagree": 0}, "on_each_pair's_order": {"agree": 2, "disagree": 0, "too_close_to_tell": 1}, "mean_difference": -1.83, "mean_absolute_difference_as_percent_of_the_mean_size": 41.0, "mean_absolute_difference_in_changes_between_members_as_percent_of_their_mean_size": 57.1}}}]}